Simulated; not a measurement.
{"formula": "MgZnV4O10", "space_group": "Amm2", "property": "band gap and magnetic moments under pressure", "method": {"name": "r²SCAN+U (U = 1 eV on V), from cells of slightly less and more volume with the shape and atoms relaxed, at 0 K", "program": "dft", "known_error": "In our tests of r²SCAN on nine mostly stiff crystals without moments, the gap's dE/d ln V was on average 1.0 eV from the measured one and its dE/dP 7 meV per GPa, though a soft crystal's error per GPa can be many times that, and those tests say nothing of a magnet's slopes."}, "notes": ["The remaining notes are on the crystal's structure and ground state.", "r²SCAN+U can choose the wrong magnetic order, or give one to a crystal that really has none.", "A U can give moments to a compound with one d electron that really has none, as it does the metal SrVO₃, and VO₂, whose ions really pair."], "caution": "Some of these results are doubtful; see the notes after them.", "structure": {"cell": {"a": 11.125, "b": 3.639, "c": 10.029}, "sites": [["Mg", "2a", 0, 0, 0], ["Zn", "2b", 0.5, 0, 0.2128], ["V", "4c", 0.1513, 0, 0.3089], ["V", "4c", 0.3466, 0, 0.9071], ["O", "2a", 0, 0, 0.4112], ["O", "2b", 0.5, 0, 0.8049], ["O", "4c", 0.1221, 0, 0.1503], ["O", "4c", 0.1723, 0, 0.8748], ["O", "4c", 0.3243, 0, 0.3437], ["O", "4c", 0.3781, 0, 0.0654]], "relaxed_in": "r²SCAN+U (U = 1 eV on V)", "starting_structure": "a calculated one from the Materials Project"}, "values": {"gap_slope_with_pressure_meV_per_GPa": -5.4, "gap_slope_with_log_volume_eV": 0.6, "least_direct_gap_slope_with_log_volume_eV": 0.56, "log_moment_slope_with_log_volume": 0.24, "hydrostatic_bulk_modulus_GPa": 111}, "ground_state": {"method": "r²SCAN+U", "program": "dft", "energy_above_hull_meV_per_atom": 25, "band_gap_eV": 1.96, "magnetic_order": "antiferromagnetic"}, "notes_on_the_results": {"notes": ["With 2% less and more volume (steps of 0.02 in ln V), and the shape and atoms relaxed, in the same magnetic order, the pressure changes by +2.33 and −2.12 GPa, which is a bulk modulus of 111 GPa. Each 1% of volume changes a by 0.38%, b by 0.17% and c by 0.45%.", "The r²SCAN+U gap changes by −13 meV when squeezed and by +11 meV when stretched, so dE/d ln V is 0.60 eV and dE/dP is −5.4 meV per GPa.", "The least direct gap changes by −12 meV when squeezed and by +10 meV when stretched, so its dE/d ln V is 0.56 eV and its dE/dP is −5.0 meV per GPa.", "The integral of the spin density's size, which is 0.31 μB per atom, changes by −0.47% when squeezed and by +0.48% when stretched, so d ln m/d ln V is 0.24.", "A slope of under 1 eV in the volume is within the method's error, so even its sign is unsure.", "The remaining notes are on the crystal's structure and ground state.", "Learned potentials relaxed some other structures of this formula and put them higher, and DFT didn't calculate them, so one may still be lower."]}, "run_times": {"this_property": ["r²SCAN+U relaxation in a fixed cell, 6 runs (16 atoms, 192 k-points, spin-polarised): from 55 s (4 steps) to 2.9 min (5 steps) on 16 vCPUs (Intel Xeon), summing to 8.4 min.", "r²SCAN+U single point with band energies, 3 runs (16 atoms, 192 k-points, bands at 38 k-points, spin-polarised): 31 to 36 s each on 16 vCPUs (Intel Xeon), summing to 1.7 min.", "Together these used 2.7 vCPU-hours."]}}